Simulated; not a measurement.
{"series": "SiH2I2* → SiH2I* + I* on PtSi(011)", "what_changes": "the layer that covers the face", "about": "These values are gathered from the members' own records, and the series may have further members that aren't given here. A pair of members is compared in the methods that have both. The methods disagree on it if two put it in opposite orders, each by more than any stated margin, and it's otherwise too close to tell if one is within that margin. Signs are counted likewise. A percentage is null where the mean size is within the margin. Agreement between methods doesn't show that they're right.", "quantities": [{"quantity": "the top above the free molecule, in eV", "methods_and_checks": ["Plane-wave PAW DFT. rev-vdW-DF2 made the structures and vibrations, from starts that learned potentials proposed, and r²SCAN+rVV10, optB88-vdW and RPBE are single points on those structures. optB88-vdW is close kin to rev-vdW-DF2, so their agreement shows little. RPBE has no dispersion, so it binds large fragments too weakly, to the slab and to each other. A star marks what is adsorbed. Energies are electronic, with no zero-point energy unless they say so. PET-MAD ran with D3 dispersion. A covered cell keeps its whole layer, and no barrier to getting through that is counted. Against 15 barriers of small molecules on Ru, Rh, Ir and NiAl, derived from measurements (three are those of functionals that match molecular beams, one of them RPBE), the mean absolute error was 0.41 eV (46% of the mean size) in rev-vdW-DF2, 0.50 (55%) in r²SCAN+rVV10, 0.35 (39%) in optB88-vdW and 0.16 (18%) in RPBE. On average rev-vdW-DF2 put the 7 from the gas 0.56 eV (77%) too low, the 5 splittings on the surface 0.29 eV (31%) too low and the 3 recombinations 0.28 eV (22%) too high. In rev-vdW-DF2, 29 differences between them of over 0.2 eV (0.87 on average) were 58% off, and 86% had the right sign. So rev-vdW-DF2 missed our pass mark (0.2 eV and 25%, with differences under 50% off and 85% right in sign). RPBE met it. Trends between faces are barely tested. No measured case had a halogen, a precursor or a large ligand, or was on Mo or a silicide. That check is of clean faces. Among spectators only two values were checked, water's binding among O on Ru and CO's barrier to burning among O on Rh (with 0.44 of a layer, against the measured 0.5), and the mean absolute error was 0.18 eV (20% of the mean size) in rev-vdW-DF2, 0.33 (37%) in r²SCAN+rVV10, 0.18 (21%) in optB88-vdW and 0.27 (30%) in RPBE. These are too few for a pass."], "members": [{"member": "none", "rev-vdW-DF2": -0.48, "r²SCAN+rVV10": -0.56, "optB88-vdW": -0.52, "RPBE": 0.42}, {"member": "CH2CHCH2*, 6 in the cell, or 3.8 a nm²", "note": "Its own record lists doubts.", "rev-vdW-DF2": 0.43, "r²SCAN+rVV10": 0.55, "optB88-vdW": 0.14, "RPBE": 1.72}, {"member": "CH3*, 6 in the cell, or 3.8 a nm²", "rev-vdW-DF2": -0.46, "r²SCAN+rVV10": -0.51, "optB88-vdW": -0.52, "RPBE": 0.7}, {"member": "PF3*, 7 in the cell, or 4.4 a nm²", "note": "Its own record lists doubts. ", "optB88-vdW": -0.1, "RPBE": 2.03}, {"member": "F*, 8 in the cell, or 5.1 a nm²", "note": "Its own record lists doubts. ", "r²SCAN+rVV10": 0.65, "optB88-vdW": 0.44, "RPBE": 1.76}, {"member": "Cl*, 10 in the cell, or 6.3 a nm²", "note": "Its own record lists doubts. ", "rev-vdW-DF2": 1.09, "r²SCAN+rVV10": 1.13, "optB88-vdW": 1.22, "RPBE": 3.04}, {"member": "I*, 10 in the cell, or 6.3 a nm²", "note": "Its own record lists doubts. ", "rev-vdW-DF2": 1.17, "r²SCAN+rVV10": 1.29, "optB88-vdW": 1.22, "RPBE": 3.1}, {"member": "Si*, 25 in the cell, or 15.8 a nm²", "note": "Its own record lists doubts.", "rev-vdW-DF2": -0.39, "r²SCAN+rVV10": -0.38, "optB88-vdW": -0.43}, {"member": "Pt*, 28 in the cell, or 17.7 a nm²", "note": "The saddle's mode hardly changes the reacting Si–I distance, so it's mainly another motion, such as a turn, a slide or an approach to the slab. Its own record lists doubts.", "rev-vdW-DF2": -1.21, "r²SCAN+rVV10": -1.37, "optB88-vdW": -1.26}]}]}